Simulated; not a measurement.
{"formula": "In3UCl7", "space_group": "Cm", "property": "orbital make-up of the electronic states", "method": {"name": "r²SCAN+U (U = 1 eV on uranium), with Löwdin's projections of the states", "program": "dft", "known_error": "We haven't tested it with a U on an f shell, and without a U another choice of orbitals often changes a share by 10 to 60% of itself, and typically moves a centre by 0.1 eV, or by 0.3 for an early metal's d and 0.7 for a metal's p."}, "notes": ["The DFT code projects the states on free atoms' orbitals, made orthogonal by Löwdin's method, and our own script averages over energy, so counts and shares are approximate.", "A shell's centre is the mean energy of the middle 80% of its filled states, over all its element's atoms, and its marks are the means around their 10% and 90% points. Its count includes its share of the bonds, so a formally empty shell has one too.", "Energies are from the valence-band top, and states are counted down to −12 eV, or −17 for In 5s, In 5p, U 6d and Cl 3p. A shell may have gaps between its marks, so its centre is a mean and needn't be a level. Weight in a distant band can pull a mark far out, and the centre too.", "The U lowers the filled states of the shell that it acts on and raises the empty ones, so these figures depend on its size.", "In reality the 5f states of U are much changed by spin–orbit coupling and by correlation, which are left out, so their figures are only a rough guide.", "The shares of the highest filled and the lowest empty state are means over any states that are degenerate with them. Those within 0.3 eV can differ, since a flatter band nearby can outweigh that state.", "The rest of the states lies in shells that aren't named, such as most elements' outer s, or in no orbital, as between the atoms. Most metals' empty p shells aren't projected on, so their neighbours' counts and shares take in part of that weight.", "The d shell of U is wide enough to take in part of the neighbours' states, so its weight in the filled states can be too high.", "These states are calculated without spin–orbit coupling, which would split In 5p.", "The remaining notes are on the crystal's structure and ground state.", "The ground state's moments on uranium are the spins alone, without the orbital moments that spin–orbit coupling brings. The real moments on uranium, and their order, may be quite different, or they may vanish.", "In our tests on UO₂, CeO₂ and CeF₃, the gap in r²SCAN+U was about 1 to 3 eV too narrow (against the measured gaps in Chen and Kaltsoyannis, J. Phys. Chem. C 126, 11426, 2022; Lukens et al., Chemical Science, 2023; and Itoh et al., Journal of Luminescence, 2009).", "r²SCAN+U can choose the wrong magnetic order, or give one to a crystal that really has none."], "caution": "The crystal's structure or ground state is in some doubt; see the notes after the results.", "structure": {"cell": {"a": 11.015, "b": 9.301, "c": 8.614, "beta": 126.89}, "sites": [["In", "2a", 0, 0, 0], ["In", "4b", 0.1092, 0.2041, 0.6061], ["U", "2a", 0.5757, 0, 0.1572], ["Cl", "2a", 0.3033, 0, 0.0663], ["Cl", "2a", 0.6443, 0, 0.5422], ["Cl", "2a", 0.8302, 0, 0.1971], ["Cl", "4b", 0.1689, 0.2304, 0.3171], ["Cl", "4b", 0.4483, 0.1797, 0.8456]], "relaxed_in": "r²SCAN+U (U = 1 eV on uranium)", "starting_structure": "a calculated one from the Alexandria database"}, "values": {"filled_shells": {"In 5s": {"electrons_per_atom": 1.9, "centre_eV": -2.25, "lower_mark_eV": -5.0, "upper_mark_eV": -0.4}, "In 5p": {"electrons_per_atom": 0.8, "centre_eV": null, "lower_mark_eV": null, "upper_mark_eV": -1.2}, "U 6d": {"electrons_per_atom": 2.1, "centre_eV": null, "lower_mark_eV": null, "upper_mark_eV": -2.7}, "U 5f": {"electrons_per_atom": 2.7, "centre_eV": -1.33, "lower_mark_eV": -3.1, "upper_mark_eV": -0.5}, "Cl 3p": {"electrons_per_atom": 5.3, "centre_eV": -3.0, "lower_mark_eV": -4.4, "upper_mark_eV": -1.7}}, "shares_within_0.3_eV_of_the_valence_band_top_percent": {"In 5s": 48, "Cl 3p": 33, "U 5f": 12, "In 5p": 5, "U 6d": 1, "the rest": 1}, "shares_within_0.3_eV_of_the_conduction_band_bottom_percent": {"U 5f": 88, "Cl 3p": 8, "In 5p": 1, "In 5s": 1, "the rest": 1}, "shares_of_the_highest_filled_state_percent": {"In 5s": 47, "Cl 3p": 34, "U 5f": 13, "In 5p": 5, "the rest": 1}, "shares_of_the_lowest_empty_state_percent": {"U 5f": 88, "Cl 3p": 7, "In 5p": 3, "the rest": 3}, "other_spins_edge_below_the_valence_band_top_eV": 0.19, "other_spins_edge_above_the_conduction_band_bottom_eV": 1.06, "top_and_bottom_have_opposite_spins": false}, "ground_state": {"method": "r²SCAN+U", "program": "dft", "energy_above_hull_meV_per_atom": 61, "magnetic_order": "ferromagnetic", "kind_of_order_is_decided_in_this_method": false}, "notes_on_the_results": {"notes": ["Part of In 5p lies far down, among the s bands, which pull its lower mark down to −15.1 eV, and can pull its centre too, which comes out at −4.90 eV, so neither is given as a value.", "Part of U 6d lies far down, among the s bands, which pull its lower mark down to −15.2 eV, and can pull its centre too, which comes out at −5.82 eV, so neither is given as a value.", "The remaining notes are on the crystal's structure and ground state.", "The magnetic order is undecided, since the lowest states are too close to rank with confidence. The spins lie 7.2 Å or more apart and hardly couple, so they would be paramagnetic at all but the lowest temperatures.", "The gap depends on the order: in r²SCAN+U and on the same k-points, another state, with opposed spins and no net moment, has a gap that is 0.14 eV wider.", "The electrons with a U may settle in several states, and this is the lowest that a search found in this cell."]}, "run_times": {"this_property": ["r²SCAN+U single point with density of states (11 atoms, 4×4×4 k-mesh, 9×9×9 k-mesh for the density of states, spin-polarised): 3.2 min on 16 vCPUs (Intel Xeon)."]}}